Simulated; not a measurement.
{"formula": "Mg8Pd2Sn", "space_group": "C2/m", "property": "Bader charges", "method": {"name": "r²SCAN, with Bader's analysis of the density", "program": "our DFT code", "known_error": "In our tests on over 100 crystals, our DFT code's and VASP's mean charges of an element differed by 0.01 e in the median, and by about 0.3 e at most, in perchlorates, where our DFT code's match a calculation with all the electrons."}, "notes": ["Sites are numbered by element in the order of the structure's list, and are given only where an element's atoms differ by 0.05 e or more.", "A Bader charge is not an oxidation state: in a salt it's usually smaller, and in an alloy it also counts how the atoms share the space.", "Our own script averages the atoms' charges, and gives any maximum of the density on a bond between two like atoms of a non-metal or metalloid to those atoms.", "Electrons between the atoms, as in an electride, count as an atom's unless the density has a maximum there.", "The values leave out spin–orbit coupling."], "caution": "The crystal's structure or ground state is in some doubt; see the notes after the results.", "structure": {"cell": {"a": 8.213, "b": 11.978, "c": 4.889, "beta": 103.17}, "sites": [["Mg", "4g", 0, 0.2514, 0], ["Mg", "4i", 0.3791, 0, 0.1888], ["Mg", "8j", 0.1928, 0.1344, 0.5777], ["Pd", "4h", 0, 0.3218, 0.5], ["Sn", "2a", 0, 0, 0]], "relaxed_in": "r²SCAN", "starting_structure": "a calculated one from the Alexandria database"}, "values": {"mean_charges_e": {"Mg": 1.36, "Pd": -3.99, "Sn": -2.88}, "charges_of_unlike_sites_e": {"Mg1": 1.41, "Mg2": 1.29, "Mg3": 1.37}, "mean_basin_volumes_Å3": {"Mg": 9.2, "Pd": 52.2, "Sn": 56.1}}, "ground_state": {"method": "r²SCAN", "program": "our DFT code", "energy_above_hull_meV_per_atom": 78, "magnetic_order": "none"}, "notes_on_the_results": {"notes": ["The remaining notes are on the crystal's structure and ground state.", "Another structure of this formula, one from Alexandria in space group Imm2, lies 18 meV per atom below the crystal."]}, "run_times": {"this_property": ["Our DFT code, r²SCAN single point with Bader charges (11 atoms, 441 k-points): 38 s on 16 vCPUs (Intel Xeon)."]}}